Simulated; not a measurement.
{"formula": "SrAuZn11", "space_group": "C2/m", "property": "relaxed structure and formation energy", "method": {"name": "r²SCAN", "program": "dft", "known_error": "On alloys and other crystals with few anions or none in our tests, it missed measured formation enthalpies by 0.05 eV per atom and volumes by 1.5% on average. Its competing phases and elements may have used any of our builds. Put on one zero, their energies agreed within 0.13 meV per atom in nine of ten, but about one magnetic run in fifty ended in another state."}, "notes": ["A learned potential took the relaxation's first steps, and DFT finished it. No distortion of lower symmetry was looked for, except any that an order of spins or orbitals brings, so the crystal may be unstable against one.", "The values with spin–orbit coupling rest on a further run, with no atom moved. All the others leave it out.", "The hull is built from a list of measured and predicted phases of these elements, in the same method. Most of those were relaxed by a learned potential and then loosely by DFT, which in a few left the potential's cell as it was.", "In our tests the cohesive energies of 22 transition metals missed by 0.4 eV per atom on average, and a compound carries its elements' errors in proportion.", "The states at the Fermi level are averaged over about 0.1 eV.", "A label such as Zn1 counts that element's sites, in the structure's order.", "The formation energy is relative to fcc Sr (ferromagnetic in r²SCAN, unlike the real metal; the moments lower that metal by about 8 meV per Sr atom), fcc Au and hcp Zn.", "Our list of phases has no other structure of this formula, so none was compared."], "structure": {"cell": {"a": 5.18, "b": 12.885, "c": 6.846, "beta": 112.26}, "sites": [["Sr", "2a", 0, 0, 0], ["Au", "2c", 0, 0, 0.5], ["Zn", "2d", 0, 0.5, 0.5], ["Zn", "4e", 0.25, 0.25, 0], ["Zn", "8j", 0.1103, 0.3822, 0.2273], ["Zn", "8j", 0.1896, 0.1796, 0.3569]], "relaxed_in": "r²SCAN", "before_relaxation": {"source": "a calculated one from the Alexandria database", "space_group": "C2/m", "cell": {"a": 5.326, "b": 12.969, "c": 6.914, "beta": 112.06}, "sites": [["Sr", "2a", 0, 0, 0], ["Au", "2c", 0, 0, 0.5], ["Zn", "2d", 0, 0.5, 0.5], ["Zn", "4e", 0.25, 0.25, 0], ["Zn", "8j", 0.1067, 0.3844, 0.224], ["Zn", "8j", 0.1843, 0.1794, 0.3558]]}}, "values": {"formation_energy_eV_per_atom": -0.173, "energy_above_hull_meV_per_atom": 86, "cohesive_energy_eV_per_atom": 1.82, "band_gap_eV": 0.0, "states_at_fermi_level_per_eV_per_atom": 0.33, "unenhanced_sommerfeld_coefficient_mJ_per_K2_per_mol_of_atoms": 0.77, "density_g_per_cm3": 7.88, "volume_Å3_per_atom": 16.27, "magnetic_order": "none", "formation_energy_with_spin_orbit_eV_per_atom": -0.177, "band_gap_with_spin_orbit_eV": 0.0, "states_at_fermi_level_with_spin_orbit_per_eV_per_atom": 0.33, "dimensions_of_bonding": 3, "is_polar": false, "nearest_neighbours_Å": {"Zn–Zn": 2.57, "Au–Zn": 2.59, "Sr–Zn": 3.24}, "neighbours": {"Sr": "18 Zn at 3.24 to 3.47 Å and 2 Au at 3.42 Å", "Au": "10 Zn (2 at 2.59, 4 at 2.65 and 4 at 2.83 Å) and 2 Sr at 3.42 Å [icosahedron]", "Zn1": "2 Au at 2.59 Å, 8 Zn (4 at 2.63 and 4 at 2.78 Å) and 2 Sr at 3.42 Å [icosahedron]", "Zn2": "10 Zn at 2.57 to 2.79 Å and 2 Sr at 3.47 Å [icosahedron]", "Zn3": "9 Zn at 2.57 to 3.04 Å, 1 Au at 2.65 Å and 2 Sr at 3.32 and 3.34 Å [distorted icosahedron]", "Zn4": "11 Zn at 2.57 to 3.16 Å, 1 Au at 2.83 Å and 1 Sr at 3.24 Å"}, "lowest_mixture_of_other_formulas": [{"formula": "Sr4Zn51", "space_group": "R-3", "share_of_atoms": 0.745, "formation_energy_eV_per_atom": -0.219, "structure_is_from": "the Materials Project"}, {"formula": "SrAu4Zn9", "space_group": "I4/mcm", "share_of_atoms": 0.22, "formation_energy_eV_per_atom": -0.346, "structure_is_by_analogy": true}, {"formula": "SrAu2Zn2", "space_group": "I4/mmm", "share_of_atoms": 0.035, "formation_energy_eV_per_atom": -0.558, "structure_is_from": "OQMD"}], "energy_above_that_mixture_meV_per_atom": 86}, "notes_on_the_results": {"notes": ["No lower state came from starting with parallel spins."]}, "run_times": {"relaxation_and_ground_state": ["The learned potential PET-MAD, first guess at the structure, which DFT may not use (13 atoms): 10 s on 4 vCPUs (AMD EPYC).", "r²SCAN single point, 2 runs (13 atoms): 11 s (48 k-points, spin-polarised) and 11 s (192 k-points, light settings) on 4 vCPUs (AMD EPYC).", "r²SCAN single point, 3 runs (13 atoms): from 13 s to 18 s (both of those: 192 k-points, spin-polarised, light settings) on 16 vCPUs (Intel Xeon), summing to 45 s.", "r²SCAN relaxation, 2 runs (13 atoms): 24 s (192 k-points, 5 steps) and 26 s (450 k-points, 4 steps) on 16 vCPUs (Intel Xeon).", "r²SCAN single point with band energies (13 atoms, 240 k-points, bands at 338 k-points): 14 s on 16 vCPUs (AMD EPYC).", "r²SCAN single point with density of states (13 atoms, 108 k-points, 864-point k-mesh for the density of states): 14 s on 16 vCPUs (Intel Xeon).", "r²SCAN+SOC single point with density of states (13 atoms, 108 k-points, 864-point k-mesh for the density of states): 1.8 min on 16 vCPUs (Intel Xeon).", "Together these used 64 vCPU-minutes."]}}